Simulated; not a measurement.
{"formula": "MgTiCo2", "space_group": "P4/mmm", "property": "electric field gradients and quadrupole couplings", "method": {"name": "r²SCAN", "program": "dft", "known_error": "In our tests on 74 crystals, none a known magnet or with a U, 83 quadrupole couplings lay typically 10% from the measured ones, but small ones can be far off, and in four salts with nearly degenerate d orbitals Fe's Mössbauer splittings were mostly 1.6 to 3 times too large."}, "notes": ["The gradients are for atoms at rest. Vzz is the tensor's principal value of largest size. A coupling is the size of eQVzz/h, for the isotope's tabulated quadrupole moment Q (Stone, IAEA, INDC(NDS)-0833, 2021).", "The gradients are those of the magnetic state, whose order, uneven filling of the orbitals or slight distortion can give a site a gradient or an asymmetry that the structure's symmetry forbids. Where it makes a site's atoms differ, the largest is given. An NQR line leaves out the hyperfine field of that order, which would split it.", "The remaining notes are on the crystal's structure and ground state.", "r²SCAN puts the magnetic metals Cr, Fe and Co too low in energy beside many of their compounds, so one that has been made can seem unstable, most of all where that element is among its competing phases.", "r²SCAN can give a metal moments that are too large, or that the real one lacks, and can choose the wrong order."], "caution": "Some of these results are doubtful; see the notes after them.", "structure": {"cell": {"a": 3.002, "c": 6.014}, "sites": [["Mg", "1a", 0, 0, 0], ["Ti", "1b", 0, 0, 0.5], ["Co", "2h", 0.5, 0.5, 0.2739]], "relaxed_in": "r²SCAN", "starting_structure": "a calculated one from the Alexandria database"}, "values": {"sites": {"Mg": {"Vzz_1e21_V_per_m2": -0.16, "asymmetry": 0.0, "isotope": "25Mg", "quadrupole_coupling_size_MHz": 0.769, "highest_NQR_line_MHz": 0.231}, "Ti": {"Vzz_1e21_V_per_m2": 2.86, "asymmetry": 0.0, "isotope": "49Ti", "quadrupole_coupling_size_MHz": 17.1, "highest_NQR_line_MHz": 3.66}, "Co": {"Vzz_1e21_V_per_m2": -0.92, "asymmetry": 0.0, "Vzz_axis": "along c (towards a neighbouring Co)", "isotope": "59Co", "quadrupole_coupling_size_MHz": 9.37, "highest_NQR_line_MHz": 2.01}}}, "ground_state": {"method": "r²SCAN", "program": "dft", "energy_above_hull_meV_per_atom": 35, "magnetic_order": "antiferromagnetic"}, "notes_on_the_results": {"notes": ["By Löwdin's projections, Co's d orbitals hold 7.97 electrons, and dxy + dx²−y² − (dxz + dyz)/2 − dz² is +0.03, with z along the axis of Vzz. These counts move charge from anions to cations, so they compare only between sites with like neighbours, and to about 0.03 electron. A positive imbalance makes Vzz more positive, but uneven p orbitals, which aren't counted, often outweigh it.", "At Mg and Ti, a coarser mesh of k-points may change the gradient by up to a quarter, or by 0.04 × 10²¹ V/m² where it is small.", "The remaining notes are on the crystal's structure and ground state.", "Learned potentials relaxed some other structures of this formula and put them higher, and DFT didn't calculate them, so one may still be lower."]}, "run_times": {"this_property": ["r²SCAN single point with electric field gradients, 2 runs (4 atoms, spin-polarised): 59 s (7,056 k-points) and 2.0 min (17,576 k-points) on 16 vCPUs (AMD EPYC).", "r²SCAN single point (4 atoms, 3,872 k-points, spin-polarised): 2.2 min on 4 vCPUs (AMD EPYC).", "Together these used 56 vCPU-minutes."]}}